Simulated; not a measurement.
{"property": "binding of a point defect to a dislocation", "host": "GaSb", "host_structure": "zinc-blende", "dislocation": "90° Shockley partial", "burgers_vector": "1/6⟨112⟩, 2.50 Å long", "line": "⟨110⟩", "glide_plane": "{111}", "core": "Ga core", "form": "glide set, with the double-period reconstruction", "defect": "N in place of Sb", "series": ["Substitutes for Sb, and its vacancy, at the 90° Shockley partial (Ga core; double period) in GaSb, by defect", "N in place of Sb at the dislocations of GaSb, by dislocation"], "definition": "The defect's energy in the perfect crystal less that at its best place found at the core, each over the same cell without it, so that a positive value means attraction. The defect is defined by the atoms added and removed, and may take any shape. The main value has the Fermi level at the middle of each method's own gap, and on each side the charge that HSE06 makes stable there, among those found. The cores' own bands keep their filling.", "cell": "A periodic cell of 576 atoms, 17.3 Å long along the line, has two straight dislocations of opposite sign, joined by a ribbon of intrinsic stacking fault. Each lies 21 Å from the nearest other, and the cell was strained to cancel its mean stress, except along the line. The two cores are chemically unlike, and can carry opposite charges, which shifts each one's electrostatic potential. One dislocation takes the defect.", "method": "Plane-wave PAW DFT in our DFT code, at 0 K, with no vibrations or spin–orbit coupling. Every run has a cutoff of 330 eV (the middle of its fade, and below the program's default for many elements), with our DFT code's larger frozen core for Sb, and Gaussian smearing of 0.01 eV. r²SCAN relaxed the structures, at its own lattice. The values in HSE06 and a dielectric-dependent r²SCAN hybrid (6.4% exact exchange, which is 1/ε∞ in r²SCAN) are single points on those. Each supercell's energy follows our DFT code's search for lower electronic states, magnetic ones included. The reference is a perfect supercell of 576 atoms with the same length along the line. Forces are under 0.02 eV/Å, at the k-point (¼, ¼, ¼). Charged cells have Kumagai and Oba's correction, with r²SCAN's static permittivity (a mean of 16.8), and the two cells are aligned by the potential at the atoms farthest from the cores. A charge counts only where our own test finds its carriers bound to the defect, and not spread through the cell or along a core. A carrier that only a hybrid's own relaxation would trap is missed.", "search": "At the core the learned potential PET-MAD made 64 relaxations, from unlike sites and from random leaps. At each charge of the main search another learned potential relaxed 44 starts. DFT relaxed 19 structures: the lowest of those and some sites picked for their strain or bonding, and at other charges its own lowest and some with a bond opened. The perfect crystal was searched likewise, with 5 in DFT.", "known_errors": "This kind of calculation missed its small check against measurements. In Si, r²SCAN binds neutral O 44% and neutral B 90% more strongly than measured, and neutral Au 53% more weakly, though measurements average over sites. A weaker check of sites, mostly against images of nitride alloys, passed with 9 of 10: in eight cases in GaN, AlN and diamond (four from one experiment) r²SCAN puts the solute on the observed side of the core, as its size alone would, and in GaN it picks the dislocation that gathers more Al, but not the one that gathers more Mg. Binding energies in other hosts, and the charge levels, are unchecked. In 15 repeats, a cell with 1.8 times the atoms changed r²SCAN's binding by 0.025 eV (3%) on average, and by up to 0.08 eV (20%) for a charged dopant in GaAs. In 5, a longer line changed it by 0.016 eV (1%) on average. In 29 random cases, two searches from different seeds, one twice as wide and neither with exchanges of atoms, gave main values within 0.05 eV in 25. For a vacancy and an interstitial in SiC they differed by 0.6 and 0.7 eV (19 and 66%). In 6 cases the energy at some charge differed by over 0.1 eV, so the other charges and the levels are less sure. On 67 bindings in 14 semiconductors, r²SCAN in VASP differed by 0.024 eV (2%) on average, and at most by 0.18 eV (43%), for Cu in InP. That leaves out five in which VASP ended in another spin state, and those in which it gave no value. In 58 tests of r²SCAN, PBEsol and RPBE on small cells, these settings gave forces within 0.5% of those at 600 eV with the default cores.", "doubts": ["Some of these results are doubtful; see the notes after them."], "charge": {"at_the_core": 0, "in_the_perfect_crystal": 0}, "binding_energy_eV": {"r²SCAN": 0.66, "HSE06": 0.71, "dielectric-dependent r²SCAN hybrid": 0.69}, "by_charge": {"+2": {"r²SCAN at the core": "4 Ga at 1.97–2.09 Å, 0.0 μB, but not stable while the clean core is neutral, so the core itself may hold these carriers", "r²SCAN in the perfect crystal": "leaves holes in a band"}, "0": {"r²SCAN at the core": "4 Ga at 2.02–2.10 Å, 0.0 μB", "r²SCAN in the perfect crystal": "4 Ga at 2.08–2.09 Å, 0.0 μB", "binding_eV": {"r²SCAN": 0.66, "HSE06": 0.71}}, "−1": {"r²SCAN at the core": "not calculated", "r²SCAN in the perfect crystal": "4 Ga at 2.07–2.08 Å, 1.0 μB, and metastable, as freeing carriers to a band gains 0.19 eV"}, "−2": {"r²SCAN at the core": "changes the other dislocation's bonds, probably by passing carriers to it", "r²SCAN in the perfect crystal": "4 Ga at 2.06–2.07 Å, 0.0 μB, and metastable, as freeing carriers to a band gains 0.51 eV"}}, "charge_levels": {"about": "Transitions between the charges that count, in eV above the perfect crystal's valence edge, so with no shallow, hydrogen-like ones. HSE06 has only the charges that r²SCAN makes stable, or nearly so, in or near its gap, at the core or in the crystal. The core's are given only within the window in which the clean core stays neutral, as judged by the clean array's bands and by opening a bond to trap two carriers.", "r²SCAN": {"crystal's_gap": 0.42, "in_the_perfect_crystal": "none found", "window": [0.07, 0.37], "at_the_core": "none found", "binding_eV_with_the_Fermi_level_at_the_window's_ends": [0.66, 0.66]}, "HSE06": {"crystal's_gap": 0.78, "in_the_perfect_crystal": "none found", "window": [0.1, 0.68], "at_the_core": "none found", "binding_eV_with_the_Fermi_level_at_the_window's_ends": [0.75, 0.71]}}, "by_place": {"about": "r²SCAN's binding at each unlike place that it relaxed, with the charge 0 there and in the perfect crystal. It leaves out 1 where the defect didn't hold that charge or the other dislocation changed, which may be lower.", "columns": ["x from the core's middle (Å)", "y", "the clean site's volume (% over the crystal's)", "nearest atoms", "binding (eV)"], "rows": [[3.6, 3.0, -3.3, "4 Ga at 2.02–2.10 Å", 0.66], [-3.6, 3.0, -2.3, "4 Ga at 2.04–2.12 Å", 0.66], [-4.5, -0.7, -2.6, "4 Ga at 2.03–2.09 Å", 0.49], [0.9, -0.6, 2.6, "4 Ga at 2.04–2.24 Å", -0.01], [12.4, 9.9, 0.2, "4 Ga at 2.09 Å", -0.02, "between the dislocations"], [1.0, 0.0, 2.6, "3 Ga at 1.84–1.90 Å", -0.23], [-3.3, -4.4, 6.9, "3 Ga at 1.93–1.94 Å", -0.46]]}, "structures_in_r²SCAN": {"about": "Of the main states. Atoms are given in Å from the guest, with z along the line, and at the core y normal to {111}. The crystal's nearest neighbours are 2.66 Å apart. A Löwdin charge depends on its basis, and suits only a comparison of the two places.", "clean_core": {"period_ang": 8.67, "in_8.67_ang_of_line": {"rings_of_3_4_5_or_7_atoms": {"5": 4, "7": 8}, "atoms_without_their_four_usual_neighbours": {"Ga bonded to 1 Ga and 3 Sb": 4}}, "shortest_and_longest_bonds_ang": {"Ga–Sb": [2.61, 2.79], "Ga–Ga": [2.49, 2.5]}, "least_and_greatest_bond_angle_deg": [91, 135]}, "at_the_core": {"ang_from_the_core's_middle": 4.6, "side": "the extra half-plane's (compressed)", "clean_site's_Voronoi_volume_percent_over_the_crystal's": -3.3, "clean_site's_neighbours": {"Ga": 4}, "nearest_atoms": "4 Ga at 2.02–2.10 Å", "ang_off_its_site": 0.08, "host_atoms_that_moved_over_0.3_bonds": 0, "Lowdin_charge_e": -0.71, "moment_added_to_the_cell_muB": 0.0, "atoms": ["N 0.00 0.00 0.00", "Ga 1.93 0.58 -0.01", "Ga -0.94 0.74 1.67", "Ga -0.91 0.57 -1.76", "Ga -0.44 -2.04 0.23", "Ga -2.73 -2.47 1.24", "Sb -3.48 -0.01 1.93", "Sb -1.08 3.26 -2.13", "Sb 0.62 -3.49 -1.94", "Sb 3.48 -0.17 -2.11", "Sb 3.52 -0.18 2.06", "Sb -1.04 3.38 2.06", "Sb -0.03 -0.15 4.11", "Sb 2.51 3.26 -0.01", "Sb -3.49 -0.17 -2.24", "Sb 0.92 -3.56 2.09", "Sb -0.04 -0.16 -4.25", "Ga 3.22 -2.81 -2.14"]}, "in_the_perfect_crystal": {"nearest_atoms": "4 Ga at 2.08–2.09 Å", "ang_off_its_site": 0.0, "host_atoms_that_moved_over_0.3_bonds": 0, "Lowdin_charge_e": -0.69, "moment_added_to_the_cell_muB": 0.0, "relaxation_volume_from_the_cell's_pressure_ang3": -47.6, "atoms": ["N 0.00 0.00 0.00", "Ga 0.00 -2.08 0.00", "Ga 1.96 0.69 0.00", "Ga -0.98 0.69 1.71", "Ga -0.98 0.69 -1.71", "Sb 1.20 -3.40 2.09", "Sb 1.20 -3.40 -2.09", "Sb 3.60 0.00 -2.09", "Sb 3.60 0.00 2.09", "Sb -1.20 3.40 2.08", "Sb 2.40 3.40 0.00", "Sb -1.20 3.40 -2.08", "Sb -2.41 -3.40 0.00", "Sb -3.61 0.00 -2.08", "Sb -3.61 0.00 2.08", "Sb 0.00 0.00 4.19", "Sb 0.00 0.00 -4.19"]}}, "notes_on_the_results": {"doubts": ["Our DFT code warned of gap_may_close in HSE06 and the dielectric-dependent r²SCAN hybrid."]}, "run_times": ["r²SCAN relaxation of the host alone in the dipole's cell, with a search for lower electronic states, in our DFT code (576 atoms): 64 s on one H100.", "a search of a defect's sites and shapes, with the learned potential PET-MAD, 2 runs (576 atoms): 144 to 608 s each on 16 vCPUs (AMD EPYC, Intel Xeon).", "r²SCAN relaxation of the defect in the dipole's cell, with a search for lower electronic states, in our DFT code, 19 runs (576 atoms): 65 to 146 s each on one H100.", "relaxations with a learned potential, and not DFT, 7 runs (576 atoms): 4 to 10 s each on one shared H100.", "r²SCAN relaxation of the host after the guest has left, in the dipole's cell, with a search for lower electronic states, in our DFT code, 3 runs (576 atoms): 67 to 93 s each on one H100.", "HSE06 single point of the defect in the dipole's cell, with a search for lower electronic states, in our DFT code, 2 runs (576 atoms): 151 to 158 s each on one H100.", "HSE06 single point of the host alone in the dipole's cell, with a search for lower electronic states, in our DFT code (576 atoms): 132 s on one H100.", "r²SCAN relaxation of carriers that the clean core traps, in the dipole's cell, with a search for lower electronic states, in our DFT code, 2 runs (576 atoms): 65 to 146 s each on one H100.", "HSE06 single point of carriers that the clean core traps, in the dipole's cell, with a search for lower electronic states, in our DFT code (576 atoms): 147 s on one H100.", "dielectric-dependent r²SCAN hybrid single point of the defect in the dipole's cell, with a search for lower electronic states, in our DFT code (576 atoms): 169 s on one H100.", "dielectric-dependent r²SCAN hybrid single point of the host alone in the dipole's cell, with a search for lower electronic states, in our DFT code (576 atoms): 180 s on one H100.", "r²SCAN relaxation of the host alone in the perfect supercell, with a search for lower electronic states, in our DFT code (576 atoms): 57 s on one H100.", "r²SCAN relaxation of the defect in the perfect supercell, with a search for lower electronic states, in our DFT code, 5 runs (576 atoms): 61 to 97 s each on one H100.", "HSE06 single point of the defect in the perfect supercell, with a search for lower electronic states, in our DFT code, 3 runs (576 atoms): 148 to 152 s each on one H100.", "HSE06 single point of the host alone in the perfect supercell, with a search for lower electronic states, in our DFT code (576 atoms): 136 s on one H100.", "dielectric-dependent r²SCAN hybrid single point of the defect in the perfect supercell, with a search for lower electronic states, in our DFT code (576 atoms): 177 s on one H100.", "dielectric-dependent r²SCAN hybrid single point of the host alone in the perfect supercell, with a search for lower electronic states, in our DFT code (576 atoms): 161 s on one H100."]}